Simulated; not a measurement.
{"material": "amorphous Ge₂₃Sn₁₄Si₆Te₅₇", "family": "selector and phase-change alloys", "design": {"base": "Te", "second": "Si", "second_percent": 6, "third": "Sn", "third_percent": 14, "fourth": "Ge", "fourth_percent": 23}, "nominal_atomic_percent": {"Ge": 23.0, "Si": 6.0, "Sn": 14.0, "Te": 57.0}, "method": "One cell of this glass, which learned potentials quenched from the melt and DFT then relaxed. One cell's values scatter about the glass's. The melts were cooled under a load, which was chosen to bring six trial glasses near their measured densities. So fast a quench leaves more disorder than a real glass has, and the composition may really crystallise or unmix. VASP then calculated the cells in r²SCAN+rVV10 at one k-point, without spin. A cell counts as relaxed if no force is over 0.15 eV/Å. A learned potential proposes how the ions follow a strain or a field, and directions in which it slides are pinned. That can leave one cell's modulus a fifth too high. The moduli are Voigt's averages, an upper bound. Neighbours are counted within 0.4 Å of the sum of their covalent radii but not across four-membered rings, and their means are over the atoms. The mean bond length averages each kind of bond's median. The formation energy is from the elements' crystals and molecules, whose runs had their own cutoff and k-meshes, with no correction. The electrons' responses are plain r²SCAN's. The spectrum is of independent electrons on a finer mesh, with the empty bands raised by HSE06's shift. Tauc's line is fitted where α is 100,000 to 400,000 per cm. The index is at 1550 nm, from that spectrum alone. The index leaves out the defects' absorption, below the Tauc gap or under 0.25 eV in r²SCAN. A nearly gapless cell's index can be a fifth from the others'.", "check_against_measurements": {"summary": "Against measurements on chalcogenide films and glasses, this method's mean error, and its root-mean-square error in a change, were: density 3% low and 4% (32 cases, and 1 with no value); Young's modulus 14% low and 20% (32 cases); index 7% high and 11% (18 cases); dielectric constant κ 4% high and 24% (8 cases, and 2 with no value); Tauc gap 22% low and 29% (27 cases). Over amorphous materials of all sorts, they were 1% high and 2% for 50 bond lengths, and 1% high and 13% for 53 coordination numbers. Between like materials the Tauc gap did no better than predicting no change. There were too few cases to judge dielectric constant κ. No formation energy or thermal conductivity was compared.", "properties": {"density": {"bar": "met", "least_change_taken_as_resolved": "10%"}, "Young's modulus": {"bar": "missed, with an error in a change of 20%, against a bar of 13% and 44% for predicting no change", "least_change_taken_as_resolved": "22%"}, "refractive index": {"bar": "missed, with an error in a change of 11%, against a bar of 3.5% and 22% for predicting no change", "least_change_taken_as_resolved": "13%"}, "mean bond length": {"bar": "missed, with an error in a change of 2.7% among films, against a bar of 2% and 22% for predicting no change", "least_change_taken_as_resolved": "4%"}, "mean coordination number": {"bar": "missed, with an error in a change of 13% (15% among films), against a bar of 10% and 69% for predicting no change", "least_change_taken_as_resolved": "17%"}}, "failed": {"Tauc gap, between like materials": "an error in a change of 29%, against a bar of 9% and 24% for predicting no change"}}, "atoms_in_the_cell": {"Ge": 23, "Si": 6, "Sn": 14, "Te": 57}, "density_g_per_cm3": 5.481, "youngs_modulus_gpa": 25.522, "mean_coordination": 2.96, "mean_bond_length_angstrom": 2.776, "formation_energy_ev_per_atom": -0.018, "refractive_index": 4.316, "tauc_gap_ev": 0.306, "bulk_modulus_gpa": 20.971, "shear_modulus_gpa": 9.838, "hse06_gap_between_levels_at_gamma_ev": 0.319, "failures": ["It gave no response to a field. Its gap in r²SCAN is under 0.25 eV, which is too narrow for a finite field."], "structure_from_the_learned_potential": {"cubic_cell_side_angstrom": 14.794, "positions_angstrom": {"Ge": [[1.974, 11.521, 7.165], [4.207, 4.069, 4.221], [0.305, 0.079, 2.706], [7.44, 12.353, 0.389], [13.966, 4.125, 3.976], [12.847, 7.997, 4.692], [8.782, 7.922, 7.866], [1.999, 13.359, 11.92], [5.158, 6.131, 7.417], [12.654, 9.607, 7.989], [2.614, 14.699, 9.926], [2.21, 13.593, 1.557], [13.049, 7.77, 1.074], [13.353, 11.597, 1.023], [8.374, 12.634, 4.084], [10.178, 4.619, 10.24], [7.546, 9.997, 0.974], [9.231, 12.601, 7.97], [14.386, 4.601, 8.985], [3.663, 2.704, 0.638], [1.449, 9.796, 3.707], [1.633, 6.411, 11.364], [6.307, 0.634, 2.541]], "Si": [[11.305, 4.405, 6.465], [9.714, 3.037, 2.858], [11.203, 12.433, 9.329], [12.965, 13.706, 12.307], [13.068, 2.025, 5.043], [5.705, 6.643, 0.952]], "Sn": [[6.092, 4.011, 10.383], [5.055, 14.376, 13.606], [8.41, 10.144, 11.54], [5.508, 8.52, 12.268], [1.647, 7.715, 14.762], [11.983, 0.627, 0.849], [8.006, 1.668, 6.199], [3.797, 3.472, 12.314], [2.481, 1.695, 6.589], [9.011, 6.009, 14.149], [12.89, 6.126, 12.471], [2.471, 7.15, 6.956], [5.237, 9.935, 5.618], [5.96, 12.859, 9.899]], "Te": [[5.119, 12.904, 1.418], [9.833, 2.791, 0.397], [3.684, 5.297, 1.765], [10.836, 1.061, 3.973], [10.676, 9.124, 6.197], [10.215, 6.988, 11.246], [12.069, 2.183, 7.372], [14.343, 2.463, 1.768], [9.05, 13.812, 1.836], [8.044, 10.05, 3.519], [11.986, 9.756, 2.384], [5.798, 5.846, 13.336], [2.215, 0.316, 13.976], [0.721, 1.337, 8.97], [0.126, 0.244, 5.349], [12.476, 3.539, 10.788], [0.015, 9.241, 6.034], [11.277, 10.305, 10.613], [5.048, 9.121, 0.675], [8.076, 14.723, 8.871], [4.835, 0.949, 10.823], [13.688, 1.091, 13.21], [7.341, 3.166, 3.65], [3.464, 7.979, 4.293], [7.991, 12.971, 12.721], [10.451, 12.747, 5.655], [7.465, 10.717, 8.19], [0.954, 5.1, 13.53], [6.16, 2.163, 14.663], [13.1, 13.179, 3.028], [11.736, 5.6, 0.56], [7.849, 6.501, 2.116], [11.22, 14.529, 10.686], [3.71, 1.554, 3.189], [8.563, 2.992, 11.389], [2.84, 12.006, 4.632], [10.987, 4.979, 3.948], [14.65, 12.035, 11.419], [3.726, 9.609, 8.146], [5.598, 3.373, 7.558], [9.358, 9.023, 14.191], [3.989, 11.795, 12.271], [3.801, 13.513, 7.921], [13.081, 12.285, 7.708], [6.434, 14.068, 5.107], [11.604, 12.405, 14.017], [13.888, 8.812, 13.646], [1.081, 11.358, 0.492], [2.653, 4.677, 9.781], [1.708, 4.269, 5.344], [6.98, 7.281, 5.864], [6.371, 6.814, 9.725], [13.246, 5.92, 6.713], [9.229, 4.953, 7.76], [0.158, 6.888, 2.578], [2.653, 8.749, 11.846], [14.35, 7.175, 10.003]]}}, "structure_relaxed_by_dft": {"cubic_cell_side_angstrom": 14.834, "positions_angstrom": {"Ge": [[2.058, 11.729, 7.118], [4.215, 4.242, 4.222], [0.347, 0.024, 2.725], [7.502, 12.311, 0.376], [14.103, 4.074, 3.928], [12.739, 8.073, 4.754], [8.632, 7.674, 7.913], [2.028, 13.403, 11.877], [4.934, 6.047, 7.424], [12.508, 9.551, 8.25], [2.705, 14.691, 9.846], [2.317, 13.734, 1.507], [12.947, 7.795, 1.132], [13.45, 11.511, 0.951], [8.378, 12.594, 4.076], [10.229, 4.651, 10.209], [7.629, 9.948, 1.002], [9.229, 12.677, 7.989], [14.427, 4.767, 9.041], [3.65, 2.679, 0.694], [1.339, 9.824, 3.668], [1.667, 6.376, 11.489], [6.432, 0.652, 2.568]], "Si": [[11.38, 4.501, 6.362], [9.86, 2.94, 2.823], [11.189, 12.513, 9.376], [13.046, 13.827, 12.28], [13.195, 2.022, 5.07], [5.712, 6.623, 1.0]], "Sn": [[6.039, 4.012, 10.338], [5.065, 14.37, 13.627], [8.333, 10.065, 11.517], [5.507, 8.706, 12.63], [1.554, 7.877, 0.005], [12.181, 0.598, 0.808], [8.017, 1.552, 6.209], [3.875, 3.321, 12.399], [2.603, 1.73, 6.533], [8.968, 5.939, 14.109], [12.922, 6.255, 12.502], [2.079, 7.412, 6.933], [5.193, 9.898, 5.639], [6.065, 12.962, 9.97]], "Te": [[5.175, 12.92, 1.396], [9.998, 2.665, 0.351], [3.614, 5.344, 1.771], [11.054, 0.993, 3.978], [10.576, 9.107, 6.375], [10.259, 7.059, 11.134], [12.216, 2.324, 7.379], [14.588, 2.481, 1.769], [9.2, 13.675, 1.835], [8.061, 9.987, 3.58], [11.971, 9.817, 2.493], [5.726, 5.933, 13.401], [2.262, 0.373, 13.956], [0.851, 1.364, 8.94], [0.21, 0.248, 5.378], [12.579, 3.611, 10.899], [14.713, 9.46, 6.017], [11.244, 10.406, 10.718], [5.063, 9.137, 0.811], [8.104, 0.021, 8.871], [4.904, 0.913, 10.863], [13.799, 1.179, 13.186], [7.495, 3.109, 3.636], [3.347, 7.993, 4.299], [7.952, 12.941, 12.722], [10.463, 12.728, 5.652], [7.437, 10.81, 8.346], [0.891, 5.224, 13.707], [6.142, 2.103, 14.666], [13.274, 13.09, 3.044], [11.752, 5.567, 0.491], [7.91, 6.425, 2.071], [11.3, 14.659, 10.657], [3.908, 1.615, 3.297], [8.502, 3.133, 11.426], [2.805, 12.002, 4.506], [11.13, 4.99, 3.793], [14.706, 12.083, 11.443], [3.58, 9.657, 8.144], [5.613, 3.221, 7.518], [9.368, 8.965, 14.175], [4.021, 11.801, 12.089], [4.04, 13.583, 7.856], [13.09, 12.188, 7.797], [6.386, 14.063, 5.056], [11.695, 12.56, 14.014], [13.833, 8.999, 13.798], [1.243, 11.484, 0.586], [2.36, 4.388, 9.98], [1.716, 4.292, 5.328], [6.79, 7.243, 5.889], [6.222, 6.789, 9.71], [13.254, 6.086, 6.711], [9.231, 4.865, 7.671], [0.026, 6.907, 2.709], [2.672, 8.734, 12.012], [14.514, 7.333, 10.033]]}}, "run_times": ["melt and quench on a learned NEP in LAMMPS, and an anneal on PET-MAD-S 1.6, 6 runs (100 atoms): 1,119 to 1,356 s each on 4 vCPUs (AMD EPYC).", "r²SCAN+rVV10 relaxation in VASP, 5 runs (100 atoms): 648 to 1,955 s each on 16 vCPUs (AMD EPYC, Intel Xeon).", "a step, with no result, 3 runs: 104 to 5,161 s each on 16 vCPUs (AMD EPYC, Intel Xeon).", "r²SCAN+rVV10 elastic constants in VASP, 5 runs (100 atoms): 1,229 to 2,148 s each on 16 vCPUs (AMD EPYC).", "HSE06 levels in VASP, 3 runs (100 atoms): 188 to 255 s each on 16 vCPUs (AMD EPYC, Intel Xeon).", "r²SCAN optical spectrum in VASP, 3 runs (100 atoms): 505 to 1,088 s each on 16 vCPUs (AMD EPYC, Intel Xeon)."]}